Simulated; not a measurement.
{"formula": "CsTiF5", "space_group": "Immm", "property": "relaxed structure and formation energy", "method": {"name": "r²SCAN", "program": "dft", "known_error": "On oxides and halides in our tests, it missed measured formation enthalpies by 0.07 eV per atom and volumes by 1% on average. Its competing phases and elements may have used any of our builds. Put on one zero, their energies agreed within 0.13 meV per atom in nine of ten, but about one magnetic run in fifty ended in another state."}, "notes": ["A learned potential took the relaxation's first steps, and DFT finished it. No distortion of lower symmetry was looked for, except any that an order of spins or orbitals brings, so the crystal may be unstable against one.", "The hull is built from a list of measured and predicted phases of these elements, in the same method. Most of those were relaxed by a learned potential and then loosely by DFT, which in a few left the potential's cell as it was.", "In our tests the cohesive energies of 22 transition metals missed by 0.4 eV per atom on average, and a compound carries its elements' errors in proportion.", "A label such as F1 counts that element's sites, in the structure's order.", "The formation energy is relative to bcc Cs, ω-Ti (lower in r²SCAN than its usual form) and F₂ molecules.", "The gap of a halide in r²SCAN is typically 25 to 35% too narrow, by our tests."], "values": {"formation_energy_eV_per_atom": -3.546, "energy_above_hull_meV_per_atom": 72, "cohesive_energy_eV_per_atom": 4.94, "band_gap_eV": 4.81, "gap_is_direct": true, "least_direct_gap_eV": 4.81, "density_g_per_cm3": 2.98, "volume_Å3_per_atom": 21.94, "magnetic_order": "none", "dimensions_of_bonding": 3, "is_polar": false, "nearest_neighbours_Å": {"Ti–F": 1.83, "Cs–F": 2.94}, "neighbours": {"Cs": "6 F (2 at 2.94 and 4 at 2.98 Å) [CsF₆ octahedron, angles 83 to 97°]", "Ti": "6 F (2 at 1.83, 2 at 1.85 and 2 at 1.97 Å) [TiF₆ octahedron]", "F1": "2 Ti at 1.97 Å (180° apart)", "F2": "1 Ti at 1.85 Å and 2 Cs at 2.98 Å", "F3": "1 Ti at 1.83 Å and 1 Cs at 2.94 Å"}, "shortest_distances_of_other_pairs_Å": {"Cs–Cs": 3.95, "Ti–Ti": 3.95}, "lowest_mixture_of_other_formulas": [{"formula": "Cs3Ti4F19", "space_group": "Cmcm", "share_of_atoms": 0.743, "formation_energy_eV_per_atom": -3.631, "structure_is_from": "OQMD"}, {"formula": "Cs2TiF6", "space_group": "P-3m1", "share_of_atoms": 0.257, "formation_energy_eV_per_atom": -3.55}], "energy_above_that_mixture_meV_per_atom": 64}, "structure": {"cell": {"a": 3.948, "b": 8.164, "c": 9.528}, "sites": [["Cs", "2a", 0, 0, 0], ["Ti", "2c", 0.5, 0.5, 0], ["F", "2d", 0.5, 0, 0.5], ["F", "4h", 0, 0.2264, 0.5], ["F", "4i", 0, 0, 0.3082]], "relaxed_in": "r²SCAN", "before_relaxation": {"source": "a calculated one from the Alexandria database", "space_group": "Imm2", "cell": {"a": 8.162, "b": 9.549, "c": 4.06}, "sites": [["Cs", "2a", 0, 0, 0], ["Ti", "2b", 0, 0.5, 0.0188], ["F", "2b", 0, 0.5, 0.4848], ["F", "4c", 0.2711, 0, 0.4954], ["F", "4d", 0, 0.3081, 0.9646]]}}, "notes_on_the_results": {"notes": ["The crystal's relaxation began in space group Imm2 with 7 atoms in the primitive cell, and ended within 0.03 Å of the higher symmetry of space group Immm.", "Through its 6 F, Ti shares corners with 2 Ti (Ti–F–Ti 180°). That count leaves out Cs.", "The crystal lies 72 meV per atom above another structure of this formula, one built by analogy with a form of RbCrF₅, in space group Pmc2_1. That structure has a formation energy of −3.617 eV per atom and 17.9 Å³ per atom, and is listed with 28 atoms in its primitive cell. On its own mesh of k-points, that structure's gap is 5.1 eV in r²SCAN.", "No moments survive from a start with parallel spins.", "The band gap is direct, at Γ. The conduction bands are as low at the zone-boundary point k = (0, 0, 1), to within 0.01 eV. Here k is in the reciprocal axes of the conventional cell."]}, "run_times": {"relaxation_and_ground_state": ["The learned potential PET-MAD, first guess at the structure, which DFT may not use (7 atoms): 12 s on 4 vCPUs (AMD EPYC).", "r²SCAN single point (7 atoms, 72 k-points, spin-polarised): 18 s on 4 vCPUs (Intel Xeon Platinum 8175M).", "r²SCAN relaxation, 2 runs (7 atoms): 21 s (288 k-points, 2 steps) and 24 s (72 k-points, 12 steps) on 4 vCPUs (Intel Xeon).", "r²SCAN single point with band energies, 2 runs (7 atoms, 72 k-points): 6 s (bands at 33 k-points) and 11 s (bands at 101 k-points) on 4 vCPUs (AMD EPYC).", "Together these used 6.1 vCPU-minutes."]}}